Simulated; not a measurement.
{"reaction": "PH2F → PH2 + F", "what": "Loss of F from fluorophosphine as a radical, in the gas", "about": "Each species is calculated as one uncharged molecule in vacuum, in its lowest form found, whatever its form in a real solid, liquid or vapour. Molecules are chosen to fill series, and some have never been made.", "series": ["Loss of F from MH2F as a radical, in the gas", "Loss of X from PH2X as a radical, in the gas", "Loss of F from PFZ2 as a radical, in the gas"], "method": {"program": "The DFT code, in Gaussian basis sets, with all electrons and scalar relativity (X2C).", "structures": "Shapes, conformers and spins were searched with the learned potential OrbMol-v2. The lowest few of each spin were then relaxed in PBE0-D3(BJ), which also gave the harmonic vibrations. That used x2c-TZVPPall on C and H, and the energies' basis on other atoms.", "energies": "Single points on those structures, each with a search for lower electronic states, in x2c-TZVPPall (quadruple zeta from K on) with added diffuse functions, and with no counterpoise correction. Open shells are unrestricted, and so is a singlet where that lowers it. Each species has the spin that is lowest in ωB97M-V, which is the main method. ωB97M(2) is a double hybrid.", "CCSD(T)": "On restricted Hartree–Fock orbitals, in x2c-TZVPPall, plus MP2's change on going to x2c-QZVPPall with added diffuse functions. Hf to Hg instead have cc-pwCVTZ-PP and cc-pwCVQZ-PP, with core potentials. The valence is correlated, with any shells just under it, and the rest is frozen. It isn't extrapolated to a complete basis.", "thermal_terms": "An ideal gas at 1 bar, of rigid rotors with PBE0-D3(BJ)'s unscaled harmonic vibrations. The entropy of modes under about 100 cm⁻¹ is damped by Grimme's formula. Only one conformer counts, so entropies and free energies of floppy molecules are rough. All the methods share these terms, and the spin–orbit shift.", "charges_and_bond_orders": "Intrinsic charges and spin populations come from the DFT code's own form of intrinsic atomic orbitals, and bond orders are Wiberg–Mayer indices in similar orbitals.", "spin_orbit_coupling": "Only degenerate radicals' first-order lowering is counted, from their PBE0 orbitals, or for a free atom from the DFT code's built-in PBE atom."}, "check_against_measurements": "On 36 measured main-group bond enthalpies (nearly all to H, halogens or alkyls, and none of them to Ga or In), ωB97M-V is off by a mean of 10 kJ/mol (3.1%), and passes the marks that were set beforehand. Its changes between like molecules are 18% off, and 40 of the 40 clear ones have the right sign. The other methods' mean errors are PBE0-D3(BJ) 4.7% on 39, r²SCAN-D4 5.4% on 39, ωB97M(2) 3.3%, CCSD(T) 3.3% on 38. Cases that the two ωB97M functionals were probably fitted to don't count for those.", "check_of_the_search": "Of 139 random reactions that were searched again, with 2.5 times the effort and other random starts, 0 of 263 species and 2 of 32 saddles came out over 4 kJ/mol lower. The largest fall in a barrier was 41 kJ/mol (13%). The reaction enthalpies moved by a mean of 0.1 kJ/mol (0.04%). That leaves out 1 whose repeat hadn't ended.", "products_less_reactants": {"enthalpy_at_298_K_kJ_per_mol": {"ωB97M-V": 467.7, "PBE0-D3(BJ)": 447.6, "r²SCAN-D4": 449.7, "ωB97M(2)": 462.4, "CCSD(T)": 457.3}, "agreement": "The 5 values agree on its sign. They span 20 kJ/mol, or 4% of ωB97M-V's.", "its_parts_kJ_per_mol": {"ωB97M-V electronic energy": 479.2, "spin–orbit shift": -1.7, "PBE0-D3(BJ) zero-point energy": -15.9, "heating to 298 K": 6.1}, "PBE0-D3(BJ)_entropy_at_298_K_J_per_mol_K": 128, "ωB97M-V_Gibbs_energy_at_1_bar_kJ_per_mol": {"298 K": 430, "500 K": 403, "700 K": 376}, "D3(BJ)_dispersion's_part_of_PBE0's_value_kJ_per_mol": 1.3}, "the_broken_bond_in_PBE0-D3(BJ)": {"ligand": "F", "distances_Å": {"P–F": 1.608}, "bond_order": 0.71, "relaxed_force_constant_N_per_m": 463, "ligand's_intrinsic_charge_e": -0.53, "ligand's_Bader_charge_e": -0.81, "electronic_energy_to_part_the_unrelaxed_fragments_kJ_per_mol": 459, "their_relaxation_afterwards_kJ_per_mol": {"the rest": 0, "the ligand": 0}}, "ceilings_on_the_rate": {"method": "A rough ceiling, as no path was searched: the equilibrium constant, times the rate at which the two products would rejoin if every collision of hard spheres 5 Å across did so, and at most kT/h. A barrier to rejoining, a change of spin or the need to line up makes the real rate lower, perhaps by powers of ten. It's the forward rate alone, in the high-pressure limit, so a small molecule at a reactor's pressure can be far slower, and a surface far faster. The rates aren't checked against measurements, and an error of 10 kJ/mol changes one 8-fold at 300 °C. The methods share their entropies, whose error can be tenfold too, and isn't in the spread.", "200 °C": {"log10_of_the_rate_per_s": {"ωB97M-V": -34.9, "PBE0-D3(BJ)": -32.6, "r²SCAN-D4": -32.9, "ωB97M(2)": -34.3, "CCSD(T)": -33.7}, "spread_across_methods_in_powers_of_ten": 2.2, "in_ωB97M-V": {"set_by": "the products' parting", "ΔH_kJ_per_mol": 470, "log10_of_the_prefactor_of_exp(−ΔH/RT)_per_s": 17.0}}, "300 °C": {"log10_of_the_rate_per_s": {"ωB97M-V": -25.8, "PBE0-D3(BJ)": -24.0, "r²SCAN-D4": -24.2, "ωB97M(2)": -25.4, "CCSD(T)": -24.9}, "spread_across_methods_in_powers_of_ten": 1.8, "in_ωB97M-V": {"set_by": "the products' parting", "ΔH_kJ_per_mol": 471, "log10_of_the_prefactor_of_exp(−ΔH/RT)_per_s": 17.0}}, "400 °C": {"log10_of_the_rate_per_s": {"ωB97M-V": -19.5, "PBE0-D3(BJ)": -17.9, "r²SCAN-D4": -18.1, "ωB97M(2)": -19.1, "CCSD(T)": -18.7}, "spread_across_methods_in_powers_of_ten": 1.6, "in_ωB97M-V": {"set_by": "the products' parting", "ΔH_kJ_per_mol": 471, "log10_of_the_prefactor_of_exp(−ΔH/RT)_per_s": 17.0}}}, "species": [{"species": "PH2F", "name": "fluorophosphine", "formula": "H2FP", "spin": "singlet", "starts_relaxed": {"by the learned potential": 16, "by DFT, until clearly higher": 3}, "in_PBE0-D3(BJ)": {"bonds_to_the_centre": [{"ligand": "H", "count": 2, "distances_Å": {"P–H": 1.425}, "bond_order": 0.96, "relaxed_force_constant_N_per_m": 320, "ligand's_intrinsic_charge_e": -0.02}, {"ligand": "F", "count": 1, "distances_Å": {"P–F": 1.608}, "bond_order": 0.71, "relaxed_force_constant_N_per_m": 463, "ligand's_intrinsic_charge_e": -0.53}], "angles_degrees": {"F–P–H": [98], "H–P–H": [91]}, "centre's_charge_e": {"intrinsic": 0.57, "Bader": 1.85}, "dipole_moment_D": 1.32, "highest_filled_level_eV": -7.88, "orbital_gap_eV": 6.89, "zero_point_energy_kJ_per_mol": 51.2, "entropy_at_298_K_J_per_mol_K": 244, "strongest_harmonic_infrared_bands_[cm⁻¹,km/mol]": [[816, 127], [970, 20], [1119, 18], [2360, 71], [2370, 89]], "atoms_Å": "P 0.000 0.000 0.000; H 1.243 -0.574 -0.396; H 0.607 1.276 0.189; F 0.020 -0.478 1.536"}}, {"species": "PH2", "name": "phosphorus dihydride", "formula": "H2P", "spin": "doublet", "⟨S²⟩_in_ωB97M-V": 0.753, "starts_relaxed": {"by the learned potential": 8, "by DFT, until clearly higher": 3}, "in_PBE0-D3(BJ)": {"bonds_to_the_centre": [{"ligand": "H", "count": 2, "distances_Å": {"P–H": 1.423}, "bond_order": 1.0, "relaxed_force_constant_N_per_m": 329, "ligand's_intrinsic_charge_e": 0.01}], "angles_degrees": {"H–P–H": [91]}, "centre's_charge_e": {"intrinsic": -0.02, "Bader": 1.03}, "centre's_intrinsic_spin_population": 1.05, "dipole_moment_D": 0.58, "highest_filled_level_eV": -7.24, "orbital_gap_eV": 4.13, "zero_point_energy_kJ_per_mol": 35.3, "entropy_at_298_K_J_per_mol_K": 213, "strongest_harmonic_infrared_bands_[cm⁻¹,km/mol]": [[1116, 17], [2388, 48], [2398, 57]], "atoms_Å": "P 0.000 0.000 0.000; H -0.328 -0.285 1.355; H 1.155 -0.830 0.067"}}, {"species": "F", "name": "fluorine atom", "formula": "F", "smiles": "[F]", "spin": "doublet", "⟨S²⟩_in_ωB97M-V": 0.752}], "run_times": ["search over shapes, conformers and spins, with the learned potential OrbMol-v2, 2 runs (3 to 4 atoms): 6 to 15 s each on 4 vCPUs (AMD EPYC).", "PBE0-D3(BJ) relaxations and vibrations, in the DFT code, 3 runs (1 to 4 atoms): 4 to 12 s each on 4 vCPUs (AMD EPYC).", "single points in four functionals, with PBE0's charges and bond orders, in the DFT code, 3 runs (1 to 4 atoms): 3 to 11 s each on 4 vCPUs (AMD EPYC).", "CCSD(T) in a triple-zeta basis, and MP2 in a quadruple-zeta one, in the DFT code, 3 runs (1 to 4 atoms): 4 to 6 s each on 4 vCPUs (AMD EPYC).", "PBE0-D3(BJ) single points of the two unrelaxed fragments, in the DFT code (3 atoms): 5 s on 4 vCPUs (AMD EPYC)."]}